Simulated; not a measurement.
{"formula": "Ag2Al2TeSe3", "space_group": "C2", "property": "point defect", "of": {"defect": "Se vacancy", "site": ["Se", "4c", 0.2495, 0.2697, 0.7107]}, "method": {"name": "r²SCAN+rVV10 supercell at one k-point, searched from several starting structures in PBEsol, corrected for its size, and set against HSE06's band edges", "program": "VASP 6.6.1, with our DFT code for the band edges and the permittivity, and pydefect 0.10.1 for the correction", "known_error": "Seven anion vacancies' levels were 0.6 eV from measured ones on average; formation energies were 0.5 eV off for Schottky and Frenkel pairs, nearly all in halides, and a like calculation of neutral oxygen vacancies was 0.8 eV off."}, "notes": ["Charges from +2 to −4 were calculated, in a supercell of 48 atoms whose images lie 11.1 Å apart. There, at one mean-value k-point, away from Γ, VASP relaxed 21 defect structures with PBEsol, and then, with r²SCAN+rVV10, the best at each charge that the defect held. A relaxation stops, often at its first step in the second functional, once it is predicted to gain under 4 meV more in the first or 8 meV in the second, and that gain is counted. One that runs out of steps may have up to 50 meV left. The size correction (after Kumagai and Oba) uses a static permittivity of 8.4 to 8.9 by axis. Of two sites it is on the one that is lowest at a charge of +2, by 0.21 eV in PBEsol. Its other charges were started only there, and on another site its levels may differ.", "Only the nearest neighbours are listed, so longer bonds may be left out.", "The remaining notes are on the crystal's structure and ground state.", "r²SCAN+rVV10 puts Cu's and Ag's filled d levels too high, so such a compound's gap is typically 0.6 to 1.1 eV too narrow, and can close."], "caution": "Some of these results are doubtful; see the notes after them.", "structure": {"cell": {"a": 12.573, "b": 6.013, "c": 6.137, "beta": 117.71}, "sites": [["Ag", "4c", 0.133, 0, 0.873], ["Al", "4c", 0.129, 0.5251, 0.3892], ["Te", "2a", 0, 0.2886, 0], ["Se", "2b", 0, 0.7369, 0.5], ["Se", "4c", 0.2495, 0.2697, 0.7107]], "relaxed_in": "r²SCAN+rVV10", "starting_structure": "a calculated one from the Open Quantum Materials Database"}, "values": {"host_band_gap_eV": 2.19, "stable_charges": [2, 0, -1], "transition_levels": [{"charges": "+2/0", "above_valence_band_eV": 0.45, "below_conduction_band_eV": 1.74}, {"charges": "0/-1", "above_valence_band_eV": 1.8, "below_conduction_band_eV": 0.39}], "formation_energy_with_fermi_level_at_valence_band_top_eV": {"+2": 0.86, "0": 1.76, "-1": 3.56, "-2": 5.94}, "formation_energy_with_fermi_level_in_mid_gap_eV": 1.76, "growth_for_these_energies": {"favours_the_defect": "most", "chemical_potentials_from_elements_at_0_K_eV": {"Se": -0.93}, "in_equilibrium_with": ["the phases into which the crystal would decompose, in its place", "elemental Ag", "solid Ag₂Te from our own calculations", "solid Al₂Se₃ (structure by analogy)", "solid AgAlTe₂ from the Materials Project"]}, "opposite_growth": {"chemical_potentials_from_elements_at_0_K_eV": {"Se": -0.47}, "in_equilibrium_with": ["the phases into which the crystal would decompose, in its place", "elemental Te", "solid Ag₂Te from our own calculations", "solid Al₂Se₃ (structure by analogy)", "solid AgAlSe₂ from the Materials Project"], "adds_to_formation_energy_eV": 0.46}, "unpaired_electrons": {"+2": 0, "0": 0, "-1": 1}, "capture_of_a_carrier": {"charge_before": -1, "captures": "hole", "zero_phonon_line_eV": 1.8, "relaxation_energy_eV": 0.24, "mean_phonon_energy_meV": 23, "huang_rhys_factor": 10.5, "classical_barrier_to_nonradiative_capture_eV": 2.49, "emission_peak_if_radiative_eV": 1.56, "emission_width_at_300_K_eV": 0.27}}, "ground_state": {"method": "r²SCAN+rVV10", "program": "our DFT code", "energy_above_hull_meV_per_atom": 29, "magnetic_order": "none"}, "notes_on_the_results": {"notes": ["Aligned by the mean electrostatic potential, HSE06's valence-band top lies 0.38 eV below r²SCAN+rVV10's, and its conduction-band bottom 0.15 eV above r²SCAN+rVV10's, whose gap is 1.66 eV with the supercell's settings. These values leave out spin–orbit coupling, which narrows the ground state's gap by 0.06 eV. Unless it is said below, a deep level stays put while those edges move, so its depth changes by that edge's shift.", "The level (+2/0) takes more than one electron at once (negative U), and there the charge +1 lies 1.04 eV higher.", "At a charge of +2, one Al atom nearby moves 1.2 Å away from the site, and then has 2 Se at 2.35 Å, 1 Te at 2.54 Å and 1 Ag at 2.77 Å, while one other Al atom moves 1.1 Å away from the site. At a charge of 0, one Ag atom nearby moves 1.5 Å towards the site, and then has 1 Ag at 2.66 Å, 2 Al at 2.81 Å, 1 Te at 2.81 Å and 1 Se at 3.14 Å, while one other Ag atom moves 1.4 Å towards the site. At a charge of −1, with one unpaired electron and 70% of the atoms' spin on two Al, two Ag, one Te and one Se, one Ag atom nearby moves 1.6 Å towards the site, and then has 1 Ag at 2.65 Å, 2 Al at 2.66 to 2.84 Å, 1 Te at 2.83 Å and 1 Se at 3.21 Å, while one other Ag atom moves 1.5 Å towards the site.", "At a charge of −2 it or the atoms near it can rearrange, but the best such structure that was found misses being stable by 0.18 eV where it comes nearest: one Ag atom nearby moves 1.9 Å towards the site, and then has 2 Al at 2.46 to 2.62 Å and 1 Ag at 2.70 Å.", "These energies put the crystal 29 meV per atom above its competing phases of other formulas, which is within the functional's error, so it is taken as level with them, which narrows the chemical potentials' range or fixes them.", "At a charge of −1 the defect can capture a hole from the valence-band top, which frees 1.80 eV. The atoms then move, by 5.3 amu^½ Å in mass-weighted distance, and give 0.24 eV to phonons, so the emission peaks at 1.56 eV. Of that relaxation, 0.06 eV is the correction for the cell's size, mostly for the ions' polarisation beyond it. The motion and its forces are only those within the cell. By the forces that set off that motion, the phonons' mean energy is 23 meV, and so the Huang–Rhys factor is 10. That makes the band 0.18 eV wide at half its height in the cold, and 0.27 eV at 300 K. The two states' parabolas cross 2.5 eV up, which is the classical barrier to capture without light. Any error in HSE06's gap passes into these energies. Stiff modes rule the phonons' mean energy, so the Huang–Rhys factor is a lower bound. In our tests in GaN, this method's emission peaks were 0.15 to 0.9 eV too low.", "These further numbers aren't settled. At a charge of +1 the search for a trapped electron found one that is bound by 0.86 eV, but only 23% of it lies on its leading atom. The distortion that traps the electron costs 0.76 eV, so that its light would peak at 0.57 eV.", "With the Fermi level at the valence-band top, the formation energy is 2.35 eV at a charge of +1, 9.12 eV at −3 and 12.25 eV at −4. By these runs those charges are never stable, and in a larger cell the defect may not keep −3 and −4."]}, "run_times": {"this_property": ["Our DFT code, r²SCAN single point, 2 runs (8 atoms): 8 s (50 k-points) and 30 s (200 k-points) on 4 vCPUs.", "Our DFT code, r²SCAN single point with band energies, 2 runs (8 atoms, 50 k-points): 9 s (bands at 5 k-points) and 18 s (bands at 106 k-points) on 4 vCPUs (AMD EPYC).", "Our DFT code, HSE06 single point with band energies (8 atoms, 50 k-points, bands at 3 k-points): 92 s on 16 vCPUs (AMD EPYC).", "Our DFT code, r²SCAN single point with band energies (8 atoms, 5×5×5 k-mesh, bands at 4 k-points): 18 s on 4 vCPUs (AMD EPYC).", "Our DFT code, r²SCAN DFPT Γ-point phonons, permittivity and Born charges with their ground state (8 atoms, 75 k-points, 7×7×7 k-mesh for the density and further k-points of its own for the field's response): 78 s on 16 vCPUs (AMD EPYC).", "pydefect, finite-size charge corrections, 32 runs: 2 to 5 s each on 4 vCPUs (AMD EPYC), summing to 91 s.", "Its runs, timed or not, include those on the perfect crystal, and any on an element, but not those behind its hull of competing phases."]}}